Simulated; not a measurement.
{"material": "amorphous Mg₁O₀.₈₆N₀.₁ on monolayer WS₂", "family": "amorphous insulators on monolayer channels", "design": {"channel": "WS2", "host": "Mg", "guest": null, "share": 0.2, "nitrogen": 0.1}, "what": "one periodic stack of amorphous Mg₁O₀.₈₆N₀.₁ and monolayer WS₂, with two interfaces", "formula": "Mg76W12H8N8O68S24", "method": "A stack is periodic, with one perfect trigonal prismatic sheet of 12 formula units between the two faces of a film of the insulator. The film was melted and quenched alone by the learned potential PET-MAD, with every mass set to 25 u, and four hydrogens on each face, which extra anions balance (two H₂O in an oxide). Restraints kept it within 21 Å, the anions apart, and each hydrogen on an anion near its face. That potential, with D3's dispersion, laid the sheet on the film and set the stack's height. Then r²SCAN+rVV10 relaxed its atoms for up to about eight steps at Γ, and r²SCAN at one other k-point lined up the sheet and the film's middle by the potentials at their atoms. The insulator's edges are medians over 6 cells of the glass alone, which PET-MAD quenched and r²SCAN relaxed. They are from PBE0 with 1/ε∞ of exact exchange, in one snapshot of PET-MAD's zero-point and 300 K vibrations. The sheet is cut from the 2H crystal, as r²SCAN+rVV10 relaxes that. Its edges are the free sheet's in HSE06, each moved as spin–orbit coupling moves r²SCAN's. The code is our DFT code, but for the crystal, the spin–orbit shifts and the glass's ε∞, which are VASP's.", "check_against_measurements": {"summary": "This method failed its check, against 20 barriers for holes by photoemission on MoS₂ and WS₂ of one or more layers. A change of insulator was 1.31 eV off (root mean square), where 0.5 was allowed and predicting no change gives 1.28. The values were 1.0 eV off, and the worst, one each of TiO₂ and ZnO, 2.5 eV. Three changes of channel on silica were 0.95 eV off, against 0.57. Six conduction edges by internal photoemission were from 0.4 eV too low to 1.4 eV too high. These figures are from before hydrogen was tethered to the anions in the melt. The channel's gap, which the barrier for electrons subtracts, is unchecked, as are the density, the permittivity and the bonds.", "properties": {}}, "caveats": ["The barriers rest on the dipoles of the film's faces, which the potential and the assumed amount of hydrogen set, and the standard errors leave that out. The potential feels no long-range field, and nothing keeps a film unpolarised. So a stack's barriers are for the film's middle, between faces whose own can differ by 2 eV. An insulator that is grown on a sheet may meet it quite differently, and its screening of the sheet's gap isn't included.", "A stack has a gap if r²SCAN gives it over 0.3 eV at its one k-point. The others are averaged in, and the mean is unsound if they are the majority.", "By our own rule, a cell is partly crystallised if its cations' strongest Bragg peak is over half a perfect crystal's. Glassy ones have 0.15 to 0.4 of it, and some lie between.", "The hybrid's gaps of these glasses can miss those of real films by about 2 eV either way. Silica's is 9.9 eV against a measured 8.9 (Afanas'ev and Stesmans, 2000).", "The quick quench leaves defects in some films, such as molecules of water, or silicon with under four anions."], "this_stack": {"electron_barrier_ev": 2.066, "hole_barrier_ev": 0.029, "r2scan_gap_at_one_k_point_ev": 0.667}, "mean_of_all_stacks": {"electron_barrier_ev": 2.098, "hole_barrier_ev": -0.003, "percent_with_a_gap": 56.25}, "partly_crystallised": false, "strongest_bragg_peak_of_the_cations": 0.17, "closest_pair_across_without_hydrogen": {"atoms": "S–O", "angstrom": 2.95}, "hydrogens_on_no_anion": 0, "oxygens_with_two_or_more_hydrogens": 0, "quench_ps": 15.0, "structure_from_learned_potential": {"lattice_angstrom": [[10.97, 0.0, 0.0], [-5.485, 9.5, 0.0], [0.0, 0.0, 25.467]], "sites_fractional": [["W", 0.1895, 0.6734, 0.0543], ["S", 0.8591, 0.3424, 0.9914], ["S", 0.8605, 0.3425, 0.1134], ["W", 0.3579, 0.0091, 0.0535], ["S", 0.0247, 0.6758, 0.9924], ["S", 0.0237, 0.675, 0.1156], ["W", 0.192, 0.1764, 0.0535], ["S", 0.8603, 0.8436, 0.9938], ["S", 0.8579, 0.8418, 0.1149], ["W", 0.3581, 0.509, 0.0532], ["S", 0.0254, 0.1752, 0.9918], ["S", 0.0267, 0.1775, 0.1155], ["W", 0.5264, 0.8425, 0.0538], ["S", 0.1917, 0.5098, 0.9917], ["S", 0.1915, 0.5085, 0.1152], ["W", 0.5243, 0.3416, 0.053], ["S", 0.1914, 0.0083, 0.9923], ["S", 0.1933, 0.0106, 0.1149], ["W", 0.691, 0.6749, 0.0535], ["S", 0.358, 0.3421, 0.9912], ["S", 0.3591, 0.3434, 0.1148], ["W", 0.8606, 0.0108, 0.0544], ["S", 0.5257, 0.6765, 0.9919], ["S", 0.5248, 0.6762, 0.1143], ["W", 0.693, 0.1757, 0.0531], ["S", 0.3556, 0.8397, 0.994], ["S", 0.3589, 0.8429, 0.1148], ["W", 0.8587, 0.5087, 0.0533], ["S", 0.5256, 0.1741, 0.992], ["S", 0.5245, 0.1751, 0.1138], ["W", 0.0261, 0.8422, 0.0542], ["S", 0.6917, 0.508, 0.9923], ["S", 0.6909, 0.5082, 0.1142], ["W", 0.0265, 0.3424, 0.053], ["S", 0.6957, 0.0091, 0.993], ["S", 0.6922, 0.0103, 0.1152], ["O", 0.2579, 0.3757, 0.4996], ["O", 0.7731, 0.7066, 0.5865], ["Mg", 0.1072, 0.008, 0.6816], ["Mg", 0.8939, 0.9193, 0.2866], ["O", 0.3647, 0.8857, 0.5993], ["O", 0.9172, 0.035, 0.6131], ["Mg", 0.3586, 0.5668, 0.4737], ["Mg", 0.1434, 0.2293, 0.3796], ["Mg", 0.3323, 0.4719, 0.5724], ["Mg", 0.6728, 0.5689, 0.3224], ["O", 0.1114, 0.6679, 0.7094], ["Mg", 0.6663, 0.3937, 0.7455], ["O", 0.5224, 0.9585, 0.8961], ["Mg", 0.8451, 0.5784, 0.5651], ["O", 0.5642, 0.4863, 0.4999], ["O", 0.4559, 0.3157, 0.7353], ["O", 0.3727, 0.238, 0.2683], ["O", 0.2686, 0.9853, 0.7094], ["Mg", 0.3575, 0.5784, 0.3476], ["Mg", 0.7172, 0.0681, 0.3101], ["Mg", 0.8519, 0.0167, 0.7654], ["O", 0.0152, 0.8963, 0.4115], ["O", 0.4799, 0.9222, 0.4875], ["O", 0.9064, 0.662, 0.4957], ["Mg", 0.0291, 0.9434, 0.806], ["O", 0.6204, 0.8609, 0.6011], ["O", 0.7166, 0.8116, 0.4739], ["O", 0.4166, 0.6875, 0.4131], ["Mg", 0.0713, 0.3694, 0.4808], ["Mg", 0.8975, 0.9635, 0.4436], ["Mg", 0.997, 0.5713, 0.4606], ["O", 0.97, 0.2208, 0.7645], ["O", 0.8892, 0.9941, 0.8403], ["Mg", 0.3818, 0.4233, 0.2537], ["Mg", 0.3055, 0.7701, 0.5264], ["O", 0.1906, 0.9179, 0.3031], ["O", 0.6676, 0.5615, 0.7885], ["O", 0.9621, 0.7435, 0.797], ["O", 0.1827, 0.5967, 0.4831], ["Mg", 0.5159, 0.3394, 0.5583], ["O", 0.4682, 0.4413, 0.6124], ["O", 0.4241, 0.6651, 0.5418], ["Mg", 0.9297, 0.5154, 0.6808], ["O", 0.0114, 0.6125, 0.6049], ["O", 0.3694, 0.1773, 0.5154], ["Mg", 0.1942, 0.5716, 0.2501], ["Mg", 0.8089, 0.7194, 0.7417], ["O", 0.747, 0.5689, 0.396], ["Mg", 0.8687, 0.2075, 0.3999], ["O", 0.6943, 0.023, 0.3921], ["Mg", 0.5617, 0.7988, 0.7351], ["Mg", 0.8287, 0.3961, 0.2768], ["Mg", 0.0425, 0.1865, 0.8419], ["O", 0.0559, 0.109, 0.3134], ["Mg", 0.4062, 0.8307, 0.8382], ["O", 0.7124, 0.004, 0.7169], ["O", 0.9091, 0.501, 0.8586], ["Mg", 0.5746, 0.9683, 0.5539], ["O", 0.5635, 0.595, 0.2323], ["Mg", 0.6459, 0.5896, 0.6432], ["Mg", 0.3784, 0.2849, 0.6631], ["Mg", 0.8316, 0.2396, 0.7179], ["O", 0.1777, 0.2125, 0.6749], ["Mg", 0.4324, 0.3083, 0.3425], ["Mg", 0.9161, 0.1035, 0.5403], ["Mg", 0.9007, 0.3303, 0.8215], ["Mg", 0.6297, 0.7312, 0.5458], ["O", 0.4552, 0.1804, 0.6208], ["Mg", 0.2454, 0.5912, 0.7043], ["O", 0.025, 0.9199, 0.2275], ["Mg", 0.5479, 0.7601, 0.2601], ["Mg", 0.9501, 0.8912, 0.5819], ["Mg", 0.2667, 0.7399, 0.418], ["Mg", 0.4599, 0.3192, 0.4554], ["Mg", 0.1651, 0.2704, 0.7468], ["O", 0.0191, 0.5682, 0.2742], ["O", 0.7392, 0.4963, 0.6763], ["O", 0.1657, 0.4126, 0.3593], ["Mg", 0.3507, 0.8839, 0.3111], ["O", 0.4693, 0.4965, 0.3271], ["Mg", 0.3871, 0.0351, 0.4661], ["Mg", 0.5822, 0.86, 0.4387], ["Mg", 0.0279, 0.2261, 0.6384], ["O", 0.2642, 0.5539, 0.6299], ["O", 0.7298, 0.6736, 0.8917], ["Mg", 0.2714, 0.8324, 0.7492], ["Mg", 0.5383, 0.2143, 0.2673], ["O", 0.5761, 0.2246, 0.4347], ["O", 0.0776, 0.3702, 0.8567], ["Mg", 0.0332, 0.4827, 0.3534], ["Mg", 0.7077, 0.9795, 0.8604], ["O", 0.7484, 0.1265, 0.5327], ["Mg", 0.7185, 0.2602, 0.4894], ["N", 0.6987, 0.2962, 0.2159], ["Mg", 0.4396, 0.0249, 0.6668], ["Mg", 0.815, 0.6075, 0.843], ["O", 0.4084, 0.4904, 0.8438], ["O", 0.2872, 0.477, 0.749], ["Mg", 0.2026, 0.9925, 0.3755], ["O", 0.7167, 0.1533, 0.8277], ["Mg", 0.1858, 0.0759, 0.2675], ["Mg", 0.5446, 0.1273, 0.8612], ["Mg", 0.8382, 0.2792, 0.5807], ["Mg", 0.7364, 0.3846, 0.3915], ["O", 0.6172, 0.1867, 0.7092], ["Mg", 0.2935, 0.0225, 0.5701], ["Mg", 0.4262, 0.748, 0.6231], ["N", 0.3003, 0.1989, 0.4044], ["O", 0.5119, 0.2812, 0.8736], ["Mg", 0.344, 0.1254, 0.768], ["O", 0.7149, 0.3605, 0.5648], ["Mg", 0.588, 0.6627, 0.8451], ["Mg", 0.0808, 0.4842, 0.6015], ["N", 0.8753, 0.2776, 0.3239], ["N", 0.5747, 0.822, 0.8121], ["Mg", 0.1911, 0.1756, 0.4822], ["N", 0.3609, 0.7136, 0.2896], ["Mg", 0.0515, 0.2817, 0.2915], ["O", 0.3469, 0.9364, 0.3944], ["O", 0.8667, 0.4249, 0.7582], ["N", 0.8875, 0.3702, 0.4432], ["Mg", 0.7269, 0.6314, 0.4637], ["Mg", 0.1568, 0.7814, 0.6397], ["O", 0.5319, 0.0609, 0.3064], ["O", 0.6565, 0.7198, 0.6963], ["O", 0.0286, 0.3117, 0.5586], ["Mg", 0.7562, 0.9134, 0.6572], ["Mg", 0.5981, 0.05, 0.7652], ["Mg", 0.0286, 0.6095, 0.7876], ["O", 0.4181, 0.0037, 0.801], ["N", 0.1987, 0.1534, 0.8112], ["Mg", 0.2462, 0.514, 0.8235], ["Mg", 0.6562, 0.3051, 0.6441], ["Mg", 0.0491, 0.8532, 0.483], ["O", 0.1953, 0.3973, 0.2415], ["O", 0.1213, 0.9279, 0.6149], ["N", 0.9195, 0.3348, 0.6516], ["O", 0.4045, 0.8043, 0.7003], ["O", 0.2251, 0.8888, 0.5059], ["Mg", 0.3445, 0.298, 0.8616], ["Mg", 0.9351, 0.7174, 0.375], ["Mg", 0.0304, 0.7549, 0.2683], ["O", 0.2305, 0.6871, 0.808], ["O", 0.0121, 0.0, 0.5138], ["Mg", 0.5461, 0.0756, 0.3827], ["O", 0.7257, 0.9216, 0.2731], ["O", 0.8635, 0.7307, 0.3063], ["O", 0.6457, 0.3702, 0.3204], ["O", 0.9428, 0.9259, 0.7293], ["O", 0.0718, 0.6566, 0.3909], ["Mg", 0.4625, 0.4783, 0.768], ["O", 0.006, 0.1735, 0.4408], ["H", 0.7205, 0.2313, 0.1949], ["H", 0.693, 0.361, 0.1889], ["H", 0.9921, 0.9187, 0.1924], ["H", 0.6089, 0.6076, 0.199], ["H", 0.7796, 0.7413, 0.9187], ["H", 0.4914, 0.9318, 0.9317], ["H", 0.9625, 0.5156, 0.8903], ["H", 0.5764, 0.353, 0.8972]]}, "structure_after_r2scan": {"lattice_angstrom": [[10.97, 0.0, 0.0], [-5.485, 9.5, 0.0], [0.0, 0.0, 25.467]], "sites_fractional": [["W", 0.1908, 0.6649, 0.0539], ["S", 0.8606, 0.3344, 0.9908], ["S", 0.8629, 0.3353, 0.1136], ["W", 0.3592, 0.0009, 0.0531], ["S", 0.0264, 0.6678, 0.9916], ["S", 0.0248, 0.6667, 0.1153], ["W", 0.1932, 0.1678, 0.0531], ["S", 0.8617, 0.8365, 0.9924], ["S", 0.8585, 0.8329, 0.1146], ["W", 0.3593, 0.5021, 0.0525], ["S", 0.0271, 0.1674, 0.9912], ["S", 0.0285, 0.1695, 0.1153], ["W", 0.527, 0.8348, 0.0532], ["S", 0.193, 0.5016, 0.9907], ["S", 0.1933, 0.5, 0.1153], ["W", 0.5262, 0.3337, 0.0526], ["S", 0.193, 0.0008, 0.9913], ["S", 0.1942, 0.0018, 0.1149], ["W", 0.6923, 0.6677, 0.0522], ["S", 0.359, 0.3344, 0.9909], ["S", 0.3604, 0.3355, 0.1144], ["W", 0.8618, 0.0024, 0.0539], ["S", 0.5264, 0.6689, 0.9906], ["S", 0.5258, 0.6684, 0.1138], ["W", 0.694, 0.168, 0.053], ["S", 0.3552, 0.8303, 0.9936], ["S", 0.3594, 0.8338, 0.1152], ["W", 0.8597, 0.5009, 0.0527], ["S", 0.5269, 0.1667, 0.9916], ["S", 0.5256, 0.1669, 0.1142], ["W", 0.0272, 0.8346, 0.0535], ["S", 0.6927, 0.5005, 0.9909], ["S", 0.6923, 0.5012, 0.1139], ["W", 0.0284, 0.335, 0.0525], ["S", 0.6972, 0.0017, 0.9922], ["S", 0.6936, 0.0017, 0.1152], ["O", 0.2573, 0.3756, 0.5002], ["O", 0.7716, 0.7073, 0.5876], ["Mg", 0.1033, 0.0059, 0.6818], ["Mg", 0.8931, 0.9299, 0.2872], ["O", 0.3615, 0.8834, 0.6002], ["O", 0.9181, 0.0349, 0.6133], ["Mg", 0.3594, 0.5673, 0.4739], ["Mg", 0.1423, 0.2309, 0.3801], ["Mg", 0.3307, 0.4708, 0.5728], ["Mg", 0.6762, 0.5761, 0.3235], ["O", 0.1096, 0.666, 0.7107], ["Mg", 0.6642, 0.3904, 0.746], ["O", 0.5197, 0.9581, 0.8971], ["Mg", 0.844, 0.5792, 0.5662], ["O", 0.5661, 0.4848, 0.4992], ["O", 0.4534, 0.3145, 0.7361], ["O", 0.3722, 0.2487, 0.2664], ["O", 0.265, 0.9837, 0.71], ["Mg", 0.3576, 0.5859, 0.3471], ["Mg", 0.7167, 0.078, 0.3081], ["Mg", 0.8456, 0.0101, 0.7676], ["O", 0.0194, 0.8977, 0.4119], ["O", 0.4817, 0.9215, 0.488], ["O", 0.9064, 0.6641, 0.4972], ["Mg", 0.0305, 0.9423, 0.806], ["O", 0.6195, 0.8635, 0.6014], ["O", 0.7174, 0.813, 0.4738], ["O", 0.4154, 0.6897, 0.4134], ["Mg", 0.0725, 0.3702, 0.4823], ["Mg", 0.9009, 0.9625, 0.4444], ["Mg", 0.9974, 0.5743, 0.4625], ["O", 0.9654, 0.2157, 0.7682], ["O", 0.8874, 0.9898, 0.8443], ["Mg", 0.3817, 0.4353, 0.2531], ["Mg", 0.3072, 0.7697, 0.5267], ["O", 0.189, 0.9248, 0.3021], ["O", 0.6647, 0.5595, 0.7899], ["O", 0.9599, 0.7412, 0.7991], ["O", 0.183, 0.5972, 0.4834], ["Mg", 0.5161, 0.3396, 0.5579], ["O", 0.4673, 0.4399, 0.6127], ["O", 0.4236, 0.6638, 0.5427], ["Mg", 0.9275, 0.5134, 0.6818], ["O", 0.0092, 0.6111, 0.6062], ["O", 0.3718, 0.1772, 0.5148], ["Mg", 0.1883, 0.581, 0.2506], ["Mg", 0.8075, 0.7161, 0.7422], ["O", 0.7539, 0.572, 0.3957], ["Mg", 0.8613, 0.1989, 0.4015], ["O", 0.6888, 0.0214, 0.3896], ["Mg", 0.5614, 0.7993, 0.7347], ["Mg", 0.837, 0.4088, 0.2749], ["Mg", 0.0398, 0.1844, 0.8425], ["O", 0.0538, 0.1174, 0.3134], ["Mg", 0.4067, 0.8287, 0.8378], ["O", 0.7126, 0.0043, 0.7173], ["O", 0.904, 0.4971, 0.861], ["Mg", 0.5777, 0.9731, 0.554], ["O", 0.5619, 0.6052, 0.2295], ["Mg", 0.644, 0.5888, 0.6439], ["Mg", 0.3768, 0.2831, 0.6633], ["Mg", 0.8301, 0.2359, 0.7186], ["O", 0.176, 0.211, 0.6761], ["Mg", 0.4322, 0.3184, 0.3412], ["Mg", 0.919, 0.105, 0.5399], ["Mg", 0.8972, 0.3277, 0.8228], ["Mg", 0.6301, 0.7338, 0.5461], ["O", 0.4543, 0.1788, 0.6211], ["Mg", 0.2452, 0.5906, 0.7054], ["O", 0.0253, 0.9345, 0.2263], ["Mg", 0.5496, 0.7684, 0.26], ["Mg", 0.95, 0.8908, 0.5816], ["Mg", 0.2665, 0.7428, 0.4183], ["Mg", 0.4641, 0.3182, 0.4543], ["Mg", 0.1603, 0.2677, 0.7474], ["O", 0.0122, 0.5838, 0.2575], ["O", 0.7369, 0.495, 0.6774], ["O", 0.1696, 0.415, 0.3594], ["Mg", 0.3488, 0.8891, 0.3097], ["O", 0.4729, 0.5083, 0.3255], ["Mg", 0.3901, 0.0338, 0.4669], ["Mg", 0.5827, 0.8613, 0.4381], ["Mg", 0.0284, 0.2266, 0.6382], ["O", 0.2632, 0.553, 0.6313], ["O", 0.7385, 0.6903, 0.8927], ["Mg", 0.2684, 0.8313, 0.7497], ["Mg", 0.5385, 0.2242, 0.2666], ["O", 0.5803, 0.2261, 0.4339], ["O", 0.074, 0.3671, 0.8603], ["Mg", 0.0247, 0.4641, 0.369], ["Mg", 0.7056, 0.9803, 0.8615], ["O", 0.7518, 0.1294, 0.5315], ["Mg", 0.7237, 0.2666, 0.4888], ["N", 0.6998, 0.2961, 0.2149], ["Mg", 0.4367, 0.0229, 0.6674], ["Mg", 0.8122, 0.605, 0.8444], ["O", 0.4083, 0.4915, 0.8457], ["O", 0.2823, 0.4739, 0.7512], ["Mg", 0.206, 0.998, 0.3757], ["O", 0.713, 0.1519, 0.8291], ["Mg", 0.1857, 0.0859, 0.2686], ["Mg", 0.5393, 0.1248, 0.8608], ["Mg", 0.8381, 0.2786, 0.5812], ["Mg", 0.7378, 0.3846, 0.3883], ["O", 0.6147, 0.1864, 0.7108], ["Mg", 0.2931, 0.0215, 0.5704], ["Mg", 0.4248, 0.7476, 0.623], ["N", 0.3024, 0.2044, 0.4031], ["O", 0.5051, 0.2757, 0.8774], ["Mg", 0.342, 0.1241, 0.7678], ["O", 0.7162, 0.3613, 0.5648], ["Mg", 0.5893, 0.6635, 0.844], ["Mg", 0.0802, 0.4844, 0.6028], ["N", 0.8745, 0.2877, 0.3258], ["N", 0.5784, 0.8253, 0.8117], ["Mg", 0.1954, 0.1782, 0.482], ["N", 0.3611, 0.7197, 0.2882], ["Mg", 0.0533, 0.2931, 0.2929], ["O", 0.3465, 0.9382, 0.394], ["O", 0.8651, 0.4236, 0.7596], ["N", 0.8942, 0.3728, 0.4418], ["Mg", 0.7278, 0.6314, 0.4635], ["Mg", 0.1554, 0.7805, 0.64], ["O", 0.5303, 0.0683, 0.3049], ["O", 0.6567, 0.7196, 0.697], ["O", 0.0299, 0.3124, 0.5596], ["Mg", 0.7558, 0.9143, 0.6568], ["Mg", 0.5955, 0.048, 0.7655], ["Mg", 0.0269, 0.6081, 0.7881], ["O", 0.4146, 0.0011, 0.8017], ["N", 0.1975, 0.1529, 0.8117], ["Mg", 0.2423, 0.5108, 0.8256], ["Mg", 0.6557, 0.3035, 0.6446], ["Mg", 0.0518, 0.8541, 0.4834], ["O", 0.193, 0.4073, 0.2407], ["O", 0.1201, 0.9269, 0.6153], ["N", 0.9175, 0.333, 0.6525], ["O", 0.4031, 0.8045, 0.7015], ["O", 0.227, 0.8884, 0.5062], ["Mg", 0.3434, 0.2976, 0.8607], ["Mg", 0.9407, 0.7216, 0.3734], ["Mg", 0.0268, 0.7665, 0.2646], ["O", 0.2285, 0.6847, 0.8098], ["O", 0.0151, 0.0007, 0.5139], ["Mg", 0.5432, 0.0771, 0.3813], ["O", 0.7276, 0.9342, 0.2694], ["O", 0.8634, 0.7417, 0.3062], ["O", 0.6453, 0.3783, 0.3185], ["O", 0.942, 0.9242, 0.7316], ["O", 0.0719, 0.6547, 0.391], ["Mg", 0.4594, 0.4764, 0.7684], ["O", 0.0037, 0.1716, 0.4409], ["H", 0.7187, 0.2238, 0.1978], ["H", 0.7053, 0.3623, 0.186], ["H", 0.9853, 0.9383, 0.1933], ["H", 0.6211, 0.6198, 0.1997], ["H", 0.8069, 0.7899, 0.895], ["H", 0.4829, 0.9274, 0.9317], ["H", 0.9632, 0.5116, 0.891], ["H", 0.5748, 0.3504, 0.8989]]}, "definitions": "The barrier for holes is the channel's valence edge less the insulator's, and that for electrons is the insulator's conduction edge less the channel's. By our own rule, the glass's valence edge passes over one filled level for every 20 anions, which in oxides usually puts it 0.2 to 0.7 eV under the highest, and with nitrogen can put it further. Its conduction edge passes over up to as many empty levels that are spread over fewer than ten atoms.", "run_times": ["r²SCAN and HSE06 on the channel in our DFT code, 2 runs (3 to 12 atoms): 22 to 28 s each on 16 vCPUs (AMD EPYC, Intel Xeon).", "melt, quench and vibrations of the glass with PET-MAD, 6 runs (133 atoms): 2,557 to 3,021 s each on 4 vCPUs (AMD EPYC).", "r²SCAN relaxation of the glass in our DFT code, 6 runs (133 atoms): 213 to 528 s each on 16 vCPUs (AMD EPYC).", "levels of the glass in our DFT code, once with HSE06 and twice with dielectric-dependent PBE0, 6 runs (133 atoms): 305 to 602 s each on 16 vCPUs (AMD EPYC).", "melt and quench of the film with PET-MAD, 16 runs (160 atoms): 2,472 to 3,070 s each on 4 vCPUs (AMD EPYC).", "relaxation of the sheet on the film with PET-MAD and D3, 16 runs (196 atoms): 416 to 879 s each on 4 vCPUs (AMD EPYC).", "r²SCAN+rVV10 relaxation of the stack in our DFT code, 16 runs (196 atoms): 78 to 167 s each on 16 vCPUs (AMD EPYC, Intel Xeon)."]}